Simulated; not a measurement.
{"material": "amorphous Ti₀.₉Sm₀.₁O₁.₉₅ on Si", "family": "amorphous insulators on silicon, germanium and other cubic channels", "design": {"channel": "Si", "host": "Ti", "guest": "Sm", "share": 0.1, "nitrogen": 0}, "what": "one cell of amorphous Ti₀.₉Sm₀.₁O₁.₉₅", "formula": "Sm4Ti31O68", "method": "Quenched from the melt with the learned potential PET-MAD, which also gave the vibrations, and relaxed with its cell in r²SCAN (our DFT code). The gap with vibrations is from one snapshot, so its difference from the gap at rest is noisy. A gap is at Γ. It passes over one filled level for every 20 anions, and up to as many empty ones that are spread over fewer than ten atoms. The number of empty levels that are passed over is 1 in r²SCAN, 1 in HSE06, and in dielectric-dependent PBE0 1 at rest and 2 in the snapshot. So those four gaps may not all end on the same level. With 1 empty level passed over in each, and the same filled ones, the gaps would be 3.47, 4.68, 5.23 and 4.81 eV. Our DFT code is version 0.2.0, and VASP is version 6.6.1, in our patched build r10. PET-MAD gives forces in two ways, as the gradient of its energy and by a quicker direct prediction, which needn't agree with it. This cell was quenched with the gradient, and the glasses in the method's own check against measurements with the direct forces. The optical permittivity is from r²SCAN in VASP.", "check_against_measurements": {"summary": "This method failed its check, against internal photoemission from one group on 12 channels and photoemission from seven groups on silicon. Between channels, a change in the insulator's conduction edge over the channel's valence edge was 0.68 eV off (root mean square), where 0.5 was allowed and predicting no change gives 0.70. A change of insulator was 0.69 eV off for electrons, against 0.64, and 0.87 for holes, against 0.92. Without silica, both were about twice as far off as predicting no change. Against internal photoemission, the conduction edges of insulators other than silica lay 0.5 eV too low on silicon, on average, and 0.5 eV too high on germanium. Barriers for holes were 0.7 eV too high on average, and Al₂O₃'s and HfO₂'s on silicon 0.9 to 2.3 eV too high. Nine of the alloy channels weren't compared, SiGe among them. The channel's gap, which the barrier for electrons subtracts, is unchecked, as are the density, the permittivity and the bonds.", "properties": {}}, "known_limit": "Where our DFT code holds a lanthanide's 4f shell in the core, it uses pslibrary's PAW files with an added f projector. That projector was set by agreement with VASP, so a repeat in VASP isn't wholly independent.", "caveats": ["The learned potential treated Sm as Y. DFT has Sm with its 4f shell in the core, so the edges leave out any 4f levels.", "By our own rule, a cell is partly crystallised if its cations' strongest Bragg peak is over half a perfect crystal's. Glassy ones have 0.15 to 0.4 of it, and some lie between.", "The hybrid's gaps of these glasses can miss those of real films by about 2 eV either way. Silica's is 9.9 eV against a measured 8.9 (Afanas'ev and Stesmans, 2000)."], "quench_ps": 13.8, "partly_crystallised": false, "density_g_cm3": 3.642, "optical_permittivity_zz": 4.394, "gap_ev": {"r2scan": 3.473, "hse06": 4.678, "dielectric_dependent_pbe0": 5.227, "dielectric_dependent_pbe0_with_vibrations": 4.934}, "cations": {"Sm": {"anions_around": 7.0, "median_bond_angstrom": 2.38}, "Ti": {"anions_around": 5.065, "median_bond_angstrom": 1.907}}, "largest_force_left_ev_angstrom": 0.051, "structure_from_learned_potential": {"lattice_angstrom": [[11.277, 0.0, 0.0], [0.0, 11.277, 0.0], [0.0, 0.0, 11.277]], "sites_fractional": [["O", 0.7623, 0.332, 0.1476], ["O", 0.4559, 0.863, 0.7003], ["O", 0.5847, 0.2669, 0.7261], ["O", 0.0746, 0.0691, 0.8332], ["Ti", 0.3462, 0.301, 0.982], ["Ti", 0.3505, 0.4654, 0.3771], ["O", 0.0207, 0.5401, 0.4465], ["Ti", 0.7779, 0.5138, 0.9139], ["O", 0.7505, 0.1175, 0.0287], ["O", 0.1705, 0.5371, 0.6572], ["Ti", 0.2737, 0.5538, 0.0001], ["O", 0.2127, 0.3739, 0.3324], ["Ti", 0.116, 0.2209, 0.9048], ["O", 0.3025, 0.6928, 0.5773], ["O", 0.9662, 0.3087, 0.5291], ["Ti", 0.9913, 0.8241, 0.1864], ["Ti", 0.692, 0.9184, 0.4904], ["Ti", 0.3669, 0.7731, 0.8884], ["O", 0.2827, 0.1735, 0.8904], ["Ti", 0.6299, 0.8786, 0.812], ["O", 0.427, 0.4176, 0.7353], ["Ti", 0.1126, 0.5375, 0.267], ["O", 0.1174, 0.6062, 0.9438], ["Sm", 0.0397, 0.4823, 0.8054], ["O", 0.7361, 0.5504, 0.2748], ["O", 0.7782, 0.1634, 0.563], ["O", 0.193, 0.1377, 0.425], ["O", 0.0794, 0.7754, 0.5153], ["O", 0.8929, 0.7076, 0.0943], ["O", 0.333, 0.2586, 0.1273], ["Ti", 0.2832, 0.2319, 0.2813], ["O", 0.5182, 0.8149, 0.9117], ["O", 0.9733, 0.0807, 0.469], ["Ti", 0.4351, 0.7907, 0.5642], ["O", 0.7335, 0.5856, 0.5072], ["O", 0.3577, 0.4307, 0.5333], ["O", 0.8115, 0.1412, 0.7898], ["O", 0.2315, 0.5259, 0.149], ["O", 0.1662, 0.1413, 0.2076], ["O", 0.3959, 0.1068, 0.3358], ["Ti", 0.6382, 0.6515, 0.3756], ["Ti", 0.6605, 0.6126, 0.6577], ["Ti", 0.061, 0.0961, 0.3158], ["Sm", 0.6259, 0.3815, 0.3095], ["O", 0.5889, 0.7886, 0.476], ["O", 0.4278, 0.3452, 0.3099], ["O", 0.373, 0.9086, 0.471], ["Ti", 0.6604, 0.2419, 0.0502], ["O", 0.838, 0.8585, 0.4601], ["Ti", 0.9258, 0.3327, 0.1132], ["Ti", 0.8681, 0.2245, 0.4351], ["O", 0.3278, 0.705, 0.0265], ["O", 0.2727, 0.903, 0.8522], ["O", 0.1995, 0.3809, 0.9365], ["O", 0.5795, 0.0398, 0.8121], ["O", 0.0495, 0.804, 0.8189], ["O", 0.236, 0.009, 0.6431], ["O", 0.5109, 0.5592, 0.357], ["Ti", 0.7513, 0.6551, 0.1532], ["Ti", 0.5485, 0.3804, 0.851], ["O", 0.659, 0.5074, 0.7851], ["O", 0.8927, 0.49, 0.6658], ["O", 0.0531, 0.6831, 0.2516], ["Sm", 0.3872, 0.0507, 0.7769], ["O", 0.5088, 0.2474, 0.9517], ["O", 0.0463, 0.2908, 0.7788], ["O", 0.6845, 0.9637, 0.641], ["O", 0.8528, 0.9237, 0.1679], ["Ti", 0.987, 0.9079, 0.4877], ["Ti", 0.3118, 0.0561, 0.5009], ["O", 0.6934, 0.7486, 0.7236], ["O", 0.5772, 0.332, 0.4945], ["O", 0.6643, 0.7533, 0.2448], ["O", 0.4198, 0.4545, 0.9664], ["O", 0.9988, 0.4383, 0.2042], ["O", 0.9063, 0.4251, 0.9728], ["Ti", 0.4724, 0.3114, 0.5996], ["O", 0.892, 0.6227, 0.8666], ["O", 0.9357, 0.1991, 0.279], ["Ti", 0.5421, 0.0718, 0.2688], ["O", 0.0453, 0.9293, 0.3176], ["Ti", 0.8908, 0.4668, 0.5131], ["O", 0.0199, 0.2262, 0.032], ["O", 0.6921, 0.3599, 0.9345], ["O", 0.0697, 0.8402, 0.055], ["O", 0.5828, 0.9754, 0.1478], ["O", 0.41, 0.1549, 0.5951], ["Ti", 0.6888, 0.1294, 0.7041], ["Ti", 0.0058, 0.7225, 0.9481], ["Ti", 0.1465, 0.6331, 0.5166], ["Ti", 0.3416, 0.5532, 0.6728], ["O", 0.5863, 0.212, 0.2021], ["Sm", 0.9628, 0.1498, 0.6698], ["O", 0.503, 0.6236, 0.624], ["O", 0.688, 0.5864, 0.0238], ["O", 0.3335, 0.6271, 0.8161], ["O", 0.0027, 0.9539, 0.6452], ["O", 0.7387, 0.8854, 0.9327], ["Ti", 0.1241, 0.9363, 0.7619], ["O", 0.6426, 0.0332, 0.3887], ["Ti", 0.7317, 0.9626, 0.0748], ["O", 0.7927, 0.3652, 0.4096], ["O", 0.2352, 0.5959, 0.3818]]}, "structure_after_r2scan": {"lattice_angstrom": [[11.062, 0.196, 0.169], [0.196, 11.39, 0.014], [0.169, 0.014, 11.488]], "sites_fractional": [["O", 0.7632, 0.3282, 0.1443], ["O", 0.459, 0.8568, 0.7013], ["O", 0.5831, 0.2623, 0.7286], ["O", 0.0764, 0.0705, 0.8371], ["Ti", 0.344, 0.3005, 0.9876], ["Ti", 0.3497, 0.461, 0.3842], ["O", 0.0188, 0.5446, 0.4548], ["Ti", 0.7664, 0.5169, 0.9221], ["O", 0.7554, 0.1164, 0.0171], ["O", 0.1714, 0.5505, 0.6558], ["Ti", 0.2687, 0.5549, 0.9955], ["O", 0.2094, 0.3792, 0.3323], ["Ti", 0.1152, 0.2235, 0.9083], ["O", 0.3126, 0.6898, 0.5648], ["O", 0.9691, 0.316, 0.5346], ["Ti", 0.9886, 0.8222, 0.1915], ["Ti", 0.6927, 0.9164, 0.4831], ["Ti", 0.3682, 0.7695, 0.8832], ["O", 0.2823, 0.1717, 0.9043], ["Ti", 0.6359, 0.8726, 0.8078], ["O", 0.4293, 0.4198, 0.7334], ["Ti", 0.1101, 0.5351, 0.2671], ["O", 0.113, 0.6085, 0.9375], ["Sm", 0.0338, 0.4889, 0.7975], ["O", 0.7356, 0.5495, 0.2742], ["O", 0.7798, 0.1673, 0.561], ["O", 0.1956, 0.1463, 0.4237], ["O", 0.0891, 0.7802, 0.5115], ["O", 0.8867, 0.7084, 0.0987], ["O", 0.3342, 0.2755, 0.1347], ["Ti", 0.285, 0.2331, 0.2857], ["O", 0.5203, 0.8136, 0.9068], ["O", 0.983, 0.0798, 0.4712], ["Ti", 0.4408, 0.7909, 0.5651], ["O", 0.7349, 0.5843, 0.4985], ["O", 0.3544, 0.4311, 0.5385], ["O", 0.8116, 0.1337, 0.7839], ["O", 0.2229, 0.5291, 0.1426], ["O", 0.1773, 0.1388, 0.2092], ["O", 0.3997, 0.1, 0.3299], ["Ti", 0.632, 0.6453, 0.3779], ["Ti", 0.6801, 0.6033, 0.6609], ["Ti", 0.0676, 0.0935, 0.3148], ["Sm", 0.6288, 0.3752, 0.3082], ["O", 0.5921, 0.7871, 0.4744], ["O", 0.4268, 0.3315, 0.3272], ["O", 0.3771, 0.9141, 0.4809], ["Ti", 0.6613, 0.2396, 0.0467], ["O", 0.8448, 0.8583, 0.4548], ["Ti", 0.9268, 0.3417, 0.1107], ["Ti", 0.8763, 0.2295, 0.4411], ["O", 0.3262, 0.7014, 0.0187], ["O", 0.2661, 0.8952, 0.8436], ["O", 0.1967, 0.38, 0.9388], ["O", 0.5837, 0.0319, 0.8076], ["O", 0.0305, 0.8136, 0.8309], ["O", 0.2274, 0.0211, 0.6415], ["O", 0.5049, 0.5516, 0.3601], ["Ti", 0.7431, 0.6562, 0.1574], ["Ti", 0.5472, 0.3797, 0.8505], ["O", 0.6489, 0.5126, 0.7979], ["O", 0.8603, 0.5027, 0.6645], ["O", 0.0426, 0.6816, 0.2592], ["Sm", 0.384, 0.0492, 0.7762], ["O", 0.5108, 0.246, 0.9531], ["O", 0.0487, 0.2938, 0.783], ["O", 0.6861, 0.9638, 0.6297], ["O", 0.8486, 0.924, 0.1634], ["Ti", 0.9912, 0.9107, 0.4879], ["Ti", 0.3121, 0.0619, 0.5052], ["O", 0.7022, 0.7428, 0.7157], ["O", 0.5846, 0.3365, 0.5024], ["O", 0.6519, 0.7504, 0.2522], ["O", 0.4169, 0.4521, 0.96], ["O", 0.9951, 0.4415, 0.2082], ["O", 0.905, 0.4304, 0.9768], ["Ti", 0.4737, 0.3119, 0.6022], ["O", 0.8807, 0.6242, 0.8738], ["O", 0.941, 0.1976, 0.2872], ["Ti", 0.5473, 0.067, 0.2617], ["O", 0.0465, 0.9294, 0.3143], ["Ti", 0.8857, 0.4714, 0.5116], ["O", 0.0203, 0.2261, 0.0372], ["O", 0.6919, 0.3607, 0.9359], ["O", 0.0706, 0.8279, 0.0606], ["O", 0.5859, 0.9713, 0.1379], ["O", 0.412, 0.157, 0.5934], ["Ti", 0.6899, 0.1248, 0.6992], ["Ti", 0.9942, 0.7234, 0.9544], ["Ti", 0.1505, 0.6346, 0.5137], ["Ti", 0.3524, 0.5583, 0.668], ["O", 0.587, 0.2074, 0.1966], ["Sm", 0.975, 0.1524, 0.6687], ["O", 0.5154, 0.619, 0.6251], ["O", 0.6753, 0.5879, 0.0345], ["O", 0.3353, 0.6297, 0.8095], ["O", 0.0003, 0.949, 0.6471], ["O", 0.7454, 0.8796, 0.9251], ["Ti", 0.114, 0.9339, 0.7671], ["O", 0.648, 0.0307, 0.3802], ["Ti", 0.7357, 0.9632, 0.0622], ["O", 0.8015, 0.3696, 0.4079], ["O", 0.2355, 0.5938, 0.3769]]}, "run_times": ["r²SCAN and HSE06 on the channel's crystal in our DFT code (8 atoms): 26 s on 16 vCPUs (Intel Xeon).", "melt and quench of the insulator on the channel with PET-MAD, 10 runs (219 atoms): 432 to 1,311 s each on 16 vCPUs (AMD EPYC, Intel Xeon).", "r²SCAN relaxation of the stack in our DFT code, 10 runs (219 atoms): 181 to 573 s each on 16 vCPUs (Intel Xeon).", "melt, quench and vibrations of the glass with PET-MAD, on its energy's gradient, 6 runs (103 atoms): 3,541 to 3,720 s each on 4 vCPUs (AMD EPYC).", "r²SCAN relaxation of the glass in our DFT code, 6 runs (103 atoms): 161 to 478 s each on 16 vCPUs (AMD EPYC).", "levels of the glass in our DFT code, once with HSE06 and twice with dielectric-dependent PBE0, 6 runs (103 atoms): 294 to 560 s each on 16 vCPUs (AMD EPYC, Intel Xeon)."]}